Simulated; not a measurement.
{"formula": "Zr2Pt2InSb", "space_group": "I-42d", "property": "Seebeck coefficient against doping and temperature", "of": {"carriers": "holes"}, "method": {"name": "Boltzmann equation at a constant relaxation time, on r²SCAN's bands with spin–orbit coupling", "program": "The DFT code and BoltzTraP2 26.3.1", "known_error": "In our tests on 18 doped crystals with gaps under 1 eV in r²SCAN, it missed 76 measured coefficients by 24 μV/K in the median, and nine in ten by under 100."}, "notes": ["BoltzTraP2 interpolated the bands from 123 k-points that symmetry leaves distinct, and misses further points near the edges by about 2 meV.", "In an intermetallic compound of a transition metal, HSE06 can make the gap far too wide.", "Each mass is that of one parabolic band with as many holes and the same conductivity or Seebeck coefficient. Those are of the holes alone, and count the undoped crystal's own among them.", "The values without an axis are for grains of all orientations side by side.", "While one sign of carrier conducts, the coefficient depends on how the relaxation time changes with energy, and not on its length. The second set of values has scattering in proportion to the density of states, which in doped crystals missed measurements by more, nearly always falling short, and sometimes had the wrong sign.", "The highest power factor is sought among the dopings of 10¹⁷ to 10²¹ per cm³ that give the coefficient the carriers' own sign, and leave the Fermi level within 0.5 eV of the gap.", "Doping only moves the Fermi level in the static crystal's bands, which is crude at 10²¹ per cm³. Phonon drag and polarons are left out, and whether the crystal can be so doped or so heated isn't calculated.", "The remaining notes are on the crystal's structure and ground state.", "In an intermetallic compound, boride, carbide or silicide of a transition metal, the gap in r²SCAN can be too wide as well as too narrow.", "With spin–orbit coupling a gap in r²SCAN is usually too narrow, so it needn't be nearer the real one than the gap without."], "caution": "Some of these results are doubtful; see the notes after them.", "values": {"net_doping_per_cm3": [1e+18, 1e+19, 1e+20, 1e+21], "seebeck_coefficient_microvolt_per_K": {"300 K": [559, 362, 176, 49], "600 K": [649, 452, 258, 94], "900 K": [262, 494, 309, 130]}, "seebeck_coefficient_with_scattering_by_density_of_states_microvolt_per_K": {"300 K": [496, 302, 127, 8], "600 K": [587, 390, 198, 32], "900 K": [293, 433, 245, 64]}, "seebeck_coefficient_by_axis_microvolt_per_K": {"a": {"300 K": [561, 364, 178, 53], "600 K": [654, 456, 263, 101], "900 K": [287, 501, 316, 138]}, "c": {"300 K": [555, 358, 171, 39], "600 K": [637, 440, 245, 73], "900 K": [199, 474, 291, 108]}}, "conductivity_over_relaxation_time_1e18_per_ohm_m_s": {"300 K": [0.027, 0.27, 2.6, 20], "600 K": [0.023, 0.23, 2.3, 17], "900 K": [0.037, 0.19, 1.8, 14]}, "conductivity_over_relaxation_time_by_axis_1e18_per_ohm_m_s": {"a": {"300 K": [0.028, 0.28, 2.7, 22], "600 K": [0.025, 0.25, 2.4, 19], "900 K": [0.039, 0.2, 2.0, 16]}, "c": {"300 K": [0.025, 0.25, 2.4, 17], "600 K": [0.021, 0.21, 2.0, 14], "900 K": [0.032, 0.16, 1.5, 11]}}, "undoped_seebeck_coefficient_microvolt_per_K": {"600 K": -56, "900 K": -105}, "undoped_seebeck_coefficient_with_scattering_by_density_of_states_microvolt_per_K": {"600 K": 105, "900 K": -22}, "undoped_seebeck_coefficient_by_axis_microvolt_per_K": {"a": {"600 K": -5, "900 K": -78}, "c": {"600 K": -158, "900 K": -164}}, "undoped_conductivity_over_relaxation_time_1e18_per_ohm_m_s": {"600 K": 0.00083, "900 K": 0.033}, "undoped_conductivity_over_relaxation_time_by_axis_1e18_per_ohm_m_s": {"a": {"600 K": 0.00084, "900 K": 0.034}, "c": {"600 K": 0.00083, "900 K": 0.031}}, "undoped_carriers_of_each_sign_per_cm3": {"600 K": 1.7e+16, "900 K": 7.8e+17}, "fermi_level_below_the_valence_band_top_eV": {"300 K": [-0.1, -0.04, 0.03, 0.19], "600 K": [-0.26, -0.14, -0.01, 0.17], "900 K": [-0.43, -0.28, -0.09, 0.13]}, "conductivity_mass_in_electron_masses": {"300 K": [1.0, 1.0, 1.1, 1.4], "600 K": [1.2, 1.2, 1.2, 1.6], "900 K": [1.5, 1.5, 1.6, 2.0]}, "seebeck_mass_in_electron_masses": {"300 K": [1.7, 1.7, 1.7, 1.7], "600 K": [1.7, 1.7, 1.7, 1.7], "900 K": [1.7, 1.7, 1.7, 1.7]}, "highest_power_factor_over_relaxation_time_1e10_W_per_m_K2_s": {"300 K": 8.4, "600 K": 19, "900 K": 26}, "doping_at_that_power_factor_per_cm3": {"300 K": 2e+20, "600 K": 4e+20, "900 K": 5e+20}, "seebeck_coefficient_at_that_power_factor_microvolt_per_K": {"300 K": 143, "600 K": 160, "900 K": 174}, "gap_of_these_bands_eV": 0.97}, "structure": {"cell": {"a": 6.374, "c": 12.792}, "sites": [["Zr", "8c", 0, 0, 0.2454], ["Pt", "8d", 0.2548, 0.25, 0.125], ["In", "4a", 0, 0, 0], ["Sb", "4b", 0, 0, 0.5]], "relaxed_in": "r²SCAN", "starting_structure": "a calculated one from the Open Quantum Materials Database"}, "ground_state": {"method": "r²SCAN", "program": "dft", "energy_above_hull_meV_per_atom": 0, "magnetic_order": "none"}, "notes_on_the_results": {"notes": ["The undoped crystal's own electrons and holes change the coefficient by 10 μV/K or more up to 10¹⁹ per cm³ at 900 K, and the second set's often at heavier doping and lower temperature too. Those values hang on the gap, and on giving electrons and holes the same relaxation time. HSE06 gives these bands a gap of 1.16 eV.", "The bands have a gap of 0.97 eV, against a gap of 1.09 eV without spin–orbit coupling.", "Within 0.3 eV of their top, the valence bands have maxima at Γ (one valley, shared by 2 bands).", "The undoped values hang on the gap, and the coefficient above all on the assumption that electrons and holes have the same relaxation time. At 600 K the two sets disagree even in its sign, so the bands alone don't settle it. At 600 K they hold only for a perfect crystal, since a real one's defects can outnumber so few carriers. At 300 K the gap is too wide for the sums to give them."]}, "run_times": {"this_property": ["r²SCAN+SOC single point with band energies, 3 runs (12 atoms, 32 k-points): from 34 s (bands at 20 k-points) to 65 s (bands at 59 k-points) on 16 vCPUs (Intel Xeon), summing to 2.7 min.", "BoltzTraP2, band interpolation and Boltzmann transport (12 atoms, 28 bands, 123 irreducible k-points): 6 s on 4 vCPUs (AMD EPYC).", "BoltzTraP2, band interpolation and search for valleys (12 atoms, 28 bands, 123 irreducible k-points): 3 s on 4 vCPUs (AMD EPYC).", "Together these used 44 vCPU-minutes."]}}